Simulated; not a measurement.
{"series": "the step X–H + H′₂ → X–H′ + HH′ (X is the site's own atom), at the dangling bonds in a stack of SiO₂ on relaxed Si₀.₂₅Ge₀.₇₅(001)", "what_changes": "the site", "about": "These values are gathered from the members' own records, and the series may have further members that aren't given here. A pair of members is compared in the methods that have both. The methods disagree on it if two put it in opposite orders, each by more than any stated margin, and it's otherwise too close to tell if one is within that margin. Signs are counted likewise. A percentage is null where the mean size is within the margin. Agreement between methods doesn't show that they're right.", "quantities": [{"quantity": "the barrier from the start, in eV", "methods_and_checks": ["Plane-wave PAW DFT, with waves that fade out about a cutoff of 510 eV and end at 561, the one k-point (¼, ¼, ¼) and 0.01 eV of Gaussian smearing. A learned potential proposed each route, and r²SCAN and HSE06 each relaxed its ends and its elastic band, unless a member's note says otherwise. The other hybrids are single points on HSE06's path, and the other functionals on r²SCAN's. Each member has its own lowest route, so the partner atoms can differ, as well as what the series changes. A route has a start and an end. Each is this route's own local minimum, with the reactants or the products side by side, and their lowest form can lie well under it. Against 10 measured activation energies of H₂'s reaction with dangling bonds and of the H's loss, with zero-point terms, HSE06 was 0.35 eV off on average (16% of their size). That missed our marks, but beat predicting no change between like cases. The others' mean misses were: HISS 0.36 eV (17%), r²SCAN 0.39 eV (18%). At the Si and Ge of a channel, its barriers counted from H₂ in the gas were on average 0.33 eV too low (21%), and its energies to free an H atom 0.48 eV too high (18%). Some of the measured barriers count from H₂ dissolved in the oxide, which could move that first error by 0.1 eV (6%) either way. Those are all in Si, SiGe, SiC or SiO₂, and no other material's, passivant's or step's energy was checked. On SiO₂ on relaxed Si₀.₂₅Ge₀.₇₅(001): The alloy's order has two planes of pure Ge and two of half Ge in turn, which a trend with depth will follow."], "members": [{"member": "a dangling bond on Ge, backed by two Ge and one Si, at H109, 0.5 Å into the Si₀.₂₅Ge₀.₇₅ from interface 2, relaxed Si₀.₂₅Ge₀.₇₅(001) under SiO₂", "HSE06": 2.96, "HISS": 3.18, "r²SCAN": 2.92, "r²SCAN+rVV10": 2.91, "RPBE": 2.82}, {"member": "a dangling bond on Ge, backed by two Si and one Ge, at H106, 0.9 Å into the Si₀.₂₅Ge₀.₇₅ from interface 1, relaxed Si₀.₂₅Ge₀.₇₅(001) under SiO₂", "note": "In r²SCAN another route's end, with the products placed otherwise, lies 0.21 eV under this one's, so the barrier from there is that much higher.", "HSE06": 3.02, "HISS": 3.24, "r²SCAN": 3.0, "r²SCAN+rVV10": 2.98, "RPBE": 2.95}], "agreement": {"margin": 0.05, "all methods": {"on_each_member's_sign": {"agree": 2, "disagree": 0}, "on_each_pair's_order": {"agree": 1, "disagree": 0}}, "HISS against HSE06": {"on_each_member's_sign": {"agree": 2, "disagree": 0}, "on_each_pair's_order": {"agree": 1, "disagree": 0}, "mean_difference": 0.22, "mean_absolute_difference_as_percent_of_the_mean_size": 7.4, "mean_absolute_difference_in_changes_between_members_as_percent_of_their_mean_size": 0.0}, "r²SCAN against HSE06": {"on_each_member's_sign": {"agree": 2, "disagree": 0}, "on_each_pair's_order": {"agree": 1, "disagree": 0}, "mean_difference": -0.03, "mean_absolute_difference_as_percent_of_the_mean_size": 1.0, "mean_absolute_difference_in_changes_between_members_as_percent_of_their_mean_size": 33.3}, "r²SCAN+rVV10 against HSE06": {"on_each_member's_sign": {"agree": 2, "disagree": 0}, "on_each_pair's_order": {"agree": 1, "disagree": 0}, "mean_difference": -0.045, "mean_absolute_difference_as_percent_of_the_mean_size": 1.5, "mean_absolute_difference_in_changes_between_members_as_percent_of_their_mean_size": 16.7}, "RPBE against HSE06": {"on_each_member's_sign": {"agree": 2, "disagree": 0}, "on_each_pair's_order": {"agree": 1, "disagree": 0}, "mean_difference": -0.105, "mean_absolute_difference_as_percent_of_the_mean_size": 3.5, "mean_absolute_difference_in_changes_between_members_as_percent_of_their_mean_size": 116.7}}}, {"quantity": "the reverse barrier, in eV", "methods_and_checks": ["Plane-wave PAW DFT, with waves that fade out about a cutoff of 510 eV and end at 561, the one k-point (¼, ¼, ¼) and 0.01 eV of Gaussian smearing. A learned potential proposed each route, and r²SCAN and HSE06 each relaxed its ends and its elastic band, unless a member's note says otherwise. The other hybrids are single points on HSE06's path, and the other functionals on r²SCAN's. Each member has its own lowest route, so the partner atoms can differ, as well as what the series changes. A route has a start and an end. Each is this route's own local minimum, with the reactants or the products side by side, and their lowest form can lie well under it. Against 10 measured activation energies of H₂'s reaction with dangling bonds and of the H's loss, with zero-point terms, HSE06 was 0.35 eV off on average (16% of their size). That missed our marks, but beat predicting no change between like cases. The others' mean misses were: HISS 0.36 eV (17%), r²SCAN 0.39 eV (18%). At the Si and Ge of a channel, its barriers counted from H₂ in the gas were on average 0.33 eV too low (21%), and its energies to free an H atom 0.48 eV too high (18%). Some of the measured barriers count from H₂ dissolved in the oxide, which could move that first error by 0.1 eV (6%) either way. Those are all in Si, SiGe, SiC or SiO₂, and no other material's, passivant's or step's energy was checked. On SiO₂ on relaxed Si₀.₂₅Ge₀.₇₅(001): The alloy's order has two planes of pure Ge and two of half Ge in turn, which a trend with depth will follow."], "members": [{"member": "a dangling bond on Ge, backed by two Ge and one Si, at H109, 0.5 Å into the Si₀.₂₅Ge₀.₇₅ from interface 2, relaxed Si₀.₂₅Ge₀.₇₅(001) under SiO₂", "HSE06": 2.27, "HISS": 2.52, "r²SCAN": 2.25, "r²SCAN+rVV10": 2.24, "RPBE": 2.01}, {"member": "a dangling bond on Ge, backed by two Si and one Ge, at H106, 0.9 Å into the Si₀.₂₅Ge₀.₇₅ from interface 1, relaxed Si₀.₂₅Ge₀.₇₅(001) under SiO₂", "note": "In r²SCAN another route's end, with the products placed otherwise, lies 0.21 eV under this one's, so the barrier from there is that much higher.", "HSE06": 2.32, "HISS": 2.54, "r²SCAN": 2.27, "r²SCAN+rVV10": 2.26, "RPBE": 2.12}], "agreement": {"margin": 0.05, "all methods": {"on_each_member's_sign": {"agree": 2, "disagree": 0}, "on_each_pair's_order": {"agree": 0, "disagree": 0, "too_close_to_tell": 1}}, "HISS against HSE06": {"on_each_member's_sign": {"agree": 2, "disagree": 0}, "on_each_pair's_order": {"agree": 0, "disagree": 0, "too_close_to_tell": 1}, "mean_difference": 0.235, "mean_absolute_difference_as_percent_of_the_mean_size": 10.2, "mean_absolute_difference_in_changes_between_members_as_percent_of_their_mean_size": null}, "r²SCAN against HSE06": {"on_each_member's_sign": {"agree": 2, "disagree": 0}, "on_each_pair's_order": {"agree": 0, "disagree": 0, "too_close_to_tell": 1}, "mean_difference": -0.035, "mean_absolute_difference_as_percent_of_the_mean_size": 1.5, "mean_absolute_difference_in_changes_between_members_as_percent_of_their_mean_size": null}, "r²SCAN+rVV10 against HSE06": {"on_each_member's_sign": {"agree": 2, "disagree": 0}, "on_each_pair's_order": {"agree": 0, "disagree": 0, "too_close_to_tell": 1}, "mean_difference": -0.045, "mean_absolute_difference_as_percent_of_the_mean_size": 2.0, "mean_absolute_difference_in_changes_between_members_as_percent_of_their_mean_size": null}, "RPBE against HSE06": {"on_each_member's_sign": {"agree": 2, "disagree": 0}, "on_each_pair's_order": {"agree": 0, "disagree": 0, "too_close_to_tell": 1}, "mean_difference": -0.23, "mean_absolute_difference_as_percent_of_the_mean_size": 10.0, "mean_absolute_difference_in_changes_between_members_as_percent_of_their_mean_size": null}}}, {"quantity": "the reaction energy, in eV", "methods_and_checks": ["Plane-wave PAW DFT, with waves that fade out about a cutoff of 510 eV and end at 561, the one k-point (¼, ¼, ¼) and 0.01 eV of Gaussian smearing. A learned potential proposed each route, and r²SCAN and HSE06 each relaxed its ends and its elastic band, unless a member's note says otherwise. The other hybrids are single points on HSE06's path, and the other functionals on r²SCAN's. Each member has its own lowest route, so the partner atoms can differ, as well as what the series changes. A route has a start and an end. Each is this route's own local minimum, with the reactants or the products side by side, and their lowest form can lie well under it. Against 10 measured activation energies of H₂'s reaction with dangling bonds and of the H's loss, with zero-point terms, HSE06 was 0.35 eV off on average (16% of their size). That missed our marks, but beat predicting no change between like cases. The others' mean misses were: HISS 0.36 eV (17%), r²SCAN 0.39 eV (18%). At the Si and Ge of a channel, its barriers counted from H₂ in the gas were on average 0.33 eV too low (21%), and its energies to free an H atom 0.48 eV too high (18%). Some of the measured barriers count from H₂ dissolved in the oxide, which could move that first error by 0.1 eV (6%) either way. Those are all in Si, SiGe, SiC or SiO₂, and no other material's, passivant's or step's energy was checked. On SiO₂ on relaxed Si₀.₂₅Ge₀.₇₅(001): The alloy's order has two planes of pure Ge and two of half Ge in turn, which a trend with depth will follow."], "members": [{"member": "a dangling bond on Ge, backed by two Ge and one Si, at H109, 0.5 Å into the Si₀.₂₅Ge₀.₇₅ from interface 2, relaxed Si₀.₂₅Ge₀.₇₅(001) under SiO₂", "HSE06": 0.68, "HISS": 0.65, "r²SCAN": 0.67, "r²SCAN+rVV10": 0.67, "RPBE": 0.81}, {"member": "a dangling bond on Ge, backed by two Si and one Ge, at H106, 0.9 Å into the Si₀.₂₅Ge₀.₇₅ from interface 1, relaxed Si₀.₂₅Ge₀.₇₅(001) under SiO₂", "note": "In r²SCAN another route's end, with the products placed otherwise, lies 0.21 eV under this one's, so the barrier from there is that much higher.", "HSE06": 0.7, "HISS": 0.69, "r²SCAN": 0.72, "r²SCAN+rVV10": 0.72, "RPBE": 0.83}], "agreement": {"margin": 0.05, "all methods": {"on_each_member's_sign": {"agree": 2, "disagree": 0}, "on_each_pair's_order": {"agree": 0, "disagree": 0, "too_close_to_tell": 1}}, "HISS against HSE06": {"on_each_member's_sign": {"agree": 2, "disagree": 0}, "on_each_pair's_order": {"agree": 0, "disagree": 0, "too_close_to_tell": 1}, "mean_difference": -0.02, "mean_absolute_difference_as_percent_of_the_mean_size": 2.9, "mean_absolute_difference_in_changes_between_members_as_percent_of_their_mean_size": null}, "r²SCAN against HSE06": {"on_each_member's_sign": {"agree": 2, "disagree": 0}, "on_each_pair's_order": {"agree": 0, "disagree": 0, "too_close_to_tell": 1}, "mean_difference": 0.005, "mean_absolute_difference_as_percent_of_the_mean_size": 2.2, "mean_absolute_difference_in_changes_between_members_as_percent_of_their_mean_size": null}, "r²SCAN+rVV10 against HSE06": {"on_each_member's_sign": {"agree": 2, "disagree": 0}, "on_each_pair's_order": {"agree": 0, "disagree": 0, "too_close_to_tell": 1}, "mean_difference": 0.005, "mean_absolute_difference_as_percent_of_the_mean_size": 2.2, "mean_absolute_difference_in_changes_between_members_as_percent_of_their_mean_size": null}, "RPBE against HSE06": {"on_each_member's_sign": {"agree": 2, "disagree": 0}, "on_each_pair's_order": {"agree": 0, "disagree": 0, "too_close_to_tell": 1}, "mean_difference": 0.13, "mean_absolute_difference_as_percent_of_the_mean_size": 18.8, "mean_absolute_difference_in_changes_between_members_as_percent_of_their_mean_size": null}}}, {"quantity": "the top's height over the separated reactants, with the site neutral, any molecule in the gas and any carrier at the band edge of Si₀.₂₅Ge₀.₇₅, in eV", "methods_and_checks": ["Plane-wave PAW DFT, with waves that fade out about a cutoff of 510 eV and end at 561, the one k-point (¼, ¼, ¼) and 0.01 eV of Gaussian smearing. A learned potential proposed each route, and r²SCAN and HSE06 each relaxed its ends and its elastic band, unless a member's note says otherwise. The other hybrids are single points on HSE06's path, and the other functionals on r²SCAN's. Each member has its own lowest route, so the partner atoms can differ, as well as what the series changes. A route has a start and an end. Each is this route's own local minimum, with the reactants or the products side by side, and their lowest form can lie well under it. Against 10 measured activation energies of H₂'s reaction with dangling bonds and of the H's loss, with zero-point terms, HSE06 was 0.35 eV off on average (16% of their size). That missed our marks, but beat predicting no change between like cases. The others' mean misses were: HISS 0.36 eV (17%), r²SCAN 0.39 eV (18%). At the Si and Ge of a channel, its barriers counted from H₂ in the gas were on average 0.33 eV too low (21%), and its energies to free an H atom 0.48 eV too high (18%). Some of the measured barriers count from H₂ dissolved in the oxide, which could move that first error by 0.1 eV (6%) either way. Those are all in Si, SiGe, SiC or SiO₂, and no other material's, passivant's or step's energy was checked. On SiO₂ on relaxed Si₀.₂₅Ge₀.₇₅(001): The alloy's order has two planes of pure Ge and two of half Ge in turn, which a trend with depth will follow."], "members": [{"member": "a dangling bond on Ge, backed by two Ge and one Si, at H109, 0.5 Å into the Si₀.₂₅Ge₀.₇₅ from interface 2, relaxed Si₀.₂₅Ge₀.₇₅(001) under SiO₂", "HSE06": 3.03, "HISS": 3.22, "r²SCAN": 2.92, "r²SCAN+rVV10": 2.81, "RPBE": 3.07}, {"member": "a dangling bond on Ge, backed by two Si and one Ge, at H106, 0.9 Å into the Si₀.₂₅Ge₀.₇₅ from interface 1, relaxed Si₀.₂₅Ge₀.₇₅(001) under SiO₂", "note": "In r²SCAN another route's end, with the products placed otherwise, lies 0.21 eV under this one's, so the barrier from there is that much higher.", "HSE06": 3.07, "HISS": 3.26, "r²SCAN": 2.99, "r²SCAN+rVV10": 2.88, "RPBE": 3.14}], "agreement": {"margin": 0.05, "all methods": {"on_each_member's_sign": {"agree": 2, "disagree": 0}, "on_each_pair's_order": {"agree": 0, "disagree": 0, "too_close_to_tell": 1}}, "HISS against HSE06": {"on_each_member's_sign": {"agree": 2, "disagree": 0}, "on_each_pair's_order": {"agree": 0, "disagree": 0, "too_close_to_tell": 1}, "mean_difference": 0.19, "mean_absolute_difference_as_percent_of_the_mean_size": 6.2, "mean_absolute_difference_in_changes_between_members_as_percent_of_their_mean_size": null}, "r²SCAN against HSE06": {"on_each_member's_sign": {"agree": 2, "disagree": 0}, "on_each_pair's_order": {"agree": 0, "disagree": 0, "too_close_to_tell": 1}, "mean_difference": -0.095, "mean_absolute_difference_as_percent_of_the_mean_size": 3.1, "mean_absolute_difference_in_changes_between_members_as_percent_of_their_mean_size": null}, "r²SCAN+rVV10 against HSE06": {"on_each_member's_sign": {"agree": 2, "disagree": 0}, "on_each_pair's_order": {"agree": 0, "disagree": 0, "too_close_to_tell": 1}, "mean_difference": -0.205, "mean_absolute_difference_as_percent_of_the_mean_size": 6.7, "mean_absolute_difference_in_changes_between_members_as_percent_of_their_mean_size": null}, "RPBE against HSE06": {"on_each_member's_sign": {"agree": 2, "disagree": 0}, "on_each_pair's_order": {"agree": 0, "disagree": 0, "too_close_to_tell": 1}, "mean_difference": 0.055, "mean_absolute_difference_as_percent_of_the_mean_size": 1.8, "mean_absolute_difference_in_changes_between_members_as_percent_of_their_mean_size": null}}}]}